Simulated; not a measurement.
{"formula": "TlGaGeF6", "space_group": "C2", "property": "refractive index and optical absorption", "method": {"name": "r²SCAN by independent particles, moved to HSE06's gap, without excitons, local fields, phonons or spin–orbit coupling", "program": "dft", "known_error": "In our tests on 54 crystals with direct gaps over 1.2 eV, it missed the refractive index measured below the gap by 3% on average, while Abbe numbers were about a quarter too high, and absorption near the edge was often only half the measured."}, "notes": ["Local fields would lower the index and the absorption most for light polarised perpendicular to its layers. In our tests on four layered semiconductors, that index less the one within the layers was 0.2 to 0.6 too high, so a large birefringence may be half the real one, and a small one many times too small or of the wrong sign. If p, d or f levels of Tl form a band edge, spin–orbit coupling mixes them, which can brighten a weak or forbidden transition, though not one that parity forbids.", "The onsets share the error of HSE06's gap. In our tests on ten halides of Tl or Pb, HSE06 without spin–orbit coupling missed the measured gap by 0.3 eV on average, either way.", "In our tests on five halides of Tl or Pb, HSE06's gap with the coupling was 0.4 to 1.0 eV narrower than the measured one.", "Coordinates of k are in the reciprocal axes of the conventional cell.", "The remaining notes are on the crystal's structure and ground state.", "Without spin–orbit coupling, the gap in r²SCAN of a halide of Tl or Pb is typically about 10% too narrow.", "With spin–orbit coupling a gap in r²SCAN is usually too narrow, so it needn't be nearer the real one than the gap without."], "caution": "Some of these results are doubtful; see the notes after them.", "values": {"refractive_index_at_long_wavelengths": 1.6, "electronic_permittivity": 2.57, "refractive_index_at_589_nm": 1.63, "refractive_index_at_589_nm_by_polarisation": {"along b": 1.61, "nearly perpendicular to the ab plane": 1.63, "at 3° from a": 1.64}, "birefringence_at_long_wavelengths": 0.025, "birefringence_at_589_nm": 0.027, "abbe_number": 35, "onset_of_direct_absorption_at_1_per_μm_eV": 5.75, "onset_above_band_gap_eV": 0.12, "onset_of_direct_absorption_at_10_per_μm_eV": 5.8, "direct_absorption_at_589_nm_per_μm": 0, "efficiency_of_an_ideal_solar_cell_0.5_μm_thick_by_direct_absorption_percent": 0.0}, "structure": {"cell": {"a": 5.078, "b": 11.635, "c": 5.416, "beta": 94.38}, "sites": [["Tl", "2a", 0, 0, 0], ["Ga", "2b", 0, 0.6572, 0.5], ["Ge", "2b", 0, 0.3133, 0.5], ["F", "4c", 0.0944, 0.5498, 0.279], ["F", "4c", 0.1406, 0.7759, 0.3012], ["F", "4c", 0.1516, 0.1884, 0.3159]], "relaxed_in": "r²SCAN", "starting_structure": "a calculated one from the Alexandria database"}, "ground_state": {"method": "r²SCAN", "program": "dft", "energy_above_hull_meV_per_atom": 115, "magnetic_order": "none"}, "notes_on_the_results": {"notes": ["Every transition is moved up by 0.92 eV, which makes the least direct gap 5.75 eV, as in HSE06. The band gap in HSE06 is 5.62 eV, and without phonons nothing is absorbed between the two.", "The transition across r²SCAN's least direct gap, at the zone-boundary point k = (0, 1, 0.5), is weak: its Kane energy 2|p|²/m is 0.89 eV, as a mean over polarisations. The first transition at that point whose mean Kane energy is 1 eV or more lies 0.30 eV higher. But absorption is strong just above that gap, so the transition across the least direct gap doesn't describe the edge.", "The polarisations' onsets lie close together: their spread, from where one reaches 1 per μm to where all do, is 0.07 eV.", "Up to 13 eV, the mean ε₂, smoothed by 0.1 eV, has 5 peaks, of which the lowest in energy and the most prominent are 2.5 at 6.2 eV, 2.4 at 6.7 eV, 2.4 at 7.2 eV and 2.9 at 9.0 eV.", "Spin–orbit coupling, which is left out, narrows the least direct gap by 0.26 eV, and may move the onsets by as much."]}, "run_times": {"this_property": ["HSE06 single point with band energies (9 atoms, 36 k-points, bands at 8 k-points): 20 s on 16 vCPUs (Intel Xeon).", "r²SCAN single point with independent-particle optics (9 atoms, 108 k-points, 74 bands, k·p interpolation between the k-points): 55 s on 4 vCPUs (Intel Xeon).", "r²SCAN single point with independent-particle optics (9 atoms, 108 k-points, 1 k-point for the optics, 20 empty bands): 23 s on 4 vCPUs (Intel Xeon).", "Together these used 11 vCPU-minutes."]}}